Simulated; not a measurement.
{"formula": "Ti2Ru3Al", "space_group": "P4/mmm", "property": "Bader charges", "method": {"name": "r²SCAN, with Bader's analysis of the density", "program": "our DFT code", "known_error": "In our tests on over 100 crystals, our DFT code's and VASP's mean charges of an element differed by 0.01 e in the median, and by about 0.3 e at most, in perchlorates, where our DFT code's match a calculation with all the electrons."}, "notes": ["Sites are numbered by element in the order of the structure's list, and are given only where an element's atoms differ by 0.05 e or more.", "A Bader charge is not an oxidation state: in a salt it's usually smaller, and in an alloy it also counts how the atoms share the space.", "Our own script averages the atoms' charges, and gives any maximum of the density on a bond between two like atoms of a non-metal or metalloid to those atoms.", "Electrons between the atoms, as in an electride, count as an atom's unless the density has a maximum there."], "structure": {"cell": {"a": 3.048, "c": 9.062}, "sites": [["Ti", "2g", 0, 0, 0.1721], ["Ru", "1c", 0.5, 0.5, 0], ["Ru", "2h", 0.5, 0.5, 0.335], ["Al", "1b", 0, 0, 0.5]], "relaxed_in": "r²SCAN", "starting_structure": "a calculated one from the Alexandria database"}, "values": {"mean_charges_e": {"Ti": 1.45, "Ru": -1.6, "Al": 1.9}, "charges_of_unlike_sites_e": {"Ru1": -1.37, "Ru2": -1.72}, "mean_basin_volumes_Å3": {"Ti": 8.9, "Ru": 20.2, "Al": 5.7}}, "ground_state": {"method": "r²SCAN", "program": "our DFT code", "energy_above_hull_meV_per_atom": 11, "magnetic_order": "none"}, "run_times": {"this_property": ["Our DFT code, r²SCAN single point with Bader charges (6 atoms, 1,014 k-points): 14 s on 4 vCPUs (AMD EPYC)."]}}